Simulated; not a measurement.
{"formula": "Ba2SnSbAs", "space_group": "P2_1/m", "property": "orbital make-up of the electronic states", "method": {"name": "r²SCAN+rVV10, with Löwdin's projections of the states", "program": "our DFT code", "known_error": "In our tests on 61 crystals, our DFT code and VASP agreed within 0.05 eV on a centre and 1 point on a share nine times in ten, but another choice of orbitals often changes a share by 10 to 60% of itself, and typically moves a centre by 0.1 eV, or by 0.3 for an early metal's d and 0.7 for a metal's p."}, "notes": ["Our DFT code projects the states on free atoms' orbitals, made orthogonal by Löwdin's method, and our own script averages over energy, so counts and shares are approximate.", "A shell's centre is the mean energy of the middle 80% of its filled states, over all its element's atoms, and its marks are the means around their 10% and 90% points. Its count includes its share of the bonds, so a formally empty shell has one too.", "Energies are from the valence-band top, and states are counted down to −17 eV. A shell may have gaps between its marks, so its centre is a mean and needn't be a level. Weight in a distant band can pull a mark far out, and the centre too.", "The shares of the highest filled and the lowest empty state are means over any states that are degenerate with them. Those within 0.3 eV can differ, since a flatter band nearby can outweigh that state.", "The rest of the states lies in shells that aren't named, such as most elements' outer s, or in no orbital, as between the atoms. Most metals' empty p shells aren't projected on, so their neighbours' counts and shares take in part of that weight.", "The empty d shell of Ba is projected on for the shares, and not for the counts.", "The d shell of Ba is wide enough to take in part of the neighbours' states, so its weight in the filled states can be too high.", "These states are calculated without spin–orbit coupling, which would split Ba 5p, Sb 5p and Sn 5p."], "caution": "The crystal's structure or ground state is in some doubt; see the notes after the results.", "values": {"filled_shells": {"Ba 5p": {"electrons_per_atom": 6.0, "centre_eV": -13.85, "lower_mark_eV": -14.2, "upper_mark_eV": -13.4}, "Sn 5s": {"electrons_per_atom": 1.6, "centre_eV": -7.46, "lower_mark_eV": -10.5, "upper_mark_eV": -3.8}, "Sn 5p": {"electrons_per_atom": 2.8, "centre_eV": null, "lower_mark_eV": null, "upper_mark_eV": -1.2}, "Sb 5s": {"electrons_per_atom": 1.7, "centre_eV": -9.08, "lower_mark_eV": -10.3, "upper_mark_eV": -5.7}, "Sb 5p": {"electrons_per_atom": 4.1, "centre_eV": -2.12, "lower_mark_eV": -4.8, "upper_mark_eV": -0.9}, "As 4s": {"electrons_per_atom": 1.8, "centre_eV": -10.0, "lower_mark_eV": -11.8, "upper_mark_eV": -7.4}, "As 4p": {"electrons_per_atom": 4.6, "centre_eV": -1.83, "lower_mark_eV": -4.3, "upper_mark_eV": -1.0}}, "shares_within_0.3_eV_of_the_valence_band_top_percent": {"Sb 5p": 43, "As 4p": 24, "Ba 5d": 12, "Sn 5p": 10, "Sn 5s": 5, "the rest": 5}, "shares_within_0.3_eV_of_the_conduction_band_bottom_percent": {"Sn 5p": 28, "Sn 5s": 16, "Sb 5p": 16, "Ba 5d": 11, "Sb 5s": 9, "As 4p": 5, "the rest": 17}, "shares_of_the_highest_filled_state_percent": {"Sb 5p": 45, "As 4p": 28, "Sn 5p": 10, "Sn 5s": 5, "Ba 5d": 5, "the rest": 7}, "shares_of_the_lowest_empty_state_percent": {"Sn 5p": 28, "Sn 5s": 18, "Sb 5p": 12, "Sb 5s": 10, "Ba 5d": 10, "As 4p": 4, "the rest": 19}}, "structure": {"cell": {"a": 7.517, "b": 4.628, "c": 11.567, "beta": 107.7}, "sites": [["Ba", "2e", 0.1732, 0.25, 0.3837], ["Ba", "2e", 0.7651, 0.25, 0.0085], ["Sn", "2e", 0.315, 0.25, 0.7782], ["Sb", "2e", 0.6734, 0.25, 0.3732], ["As", "2e", 0.9818, 0.25, 0.8183]], "relaxed_in": "r²SCAN+rVV10", "starting_structure": "a calculated one from the Alexandria database"}, "ground_state": {"method": "r²SCAN+rVV10", "program": "our DFT code", "energy_above_hull_meV_per_atom": 58, "magnetic_order": "none"}, "notes_on_the_results": {"notes": ["Part of Sn 5p lies far down, among the s bands, which pull its lower mark down to −8.9 eV, and can pull its centre too, which comes out at −3.09 eV, so neither is given as a value.", "The highest energy at which Ba 5p holds most of the states is −13.62 eV, and the next band begins 2.75 eV above that.", "The remaining notes are on the crystal's structure and ground state.", "In r²SCAN+rVV10, a gap as narrow as this crystal's is often half the real one, or less."]}, "run_times": {"this_property": ["Our DFT code, r²SCAN+rVV10 single point with density of states, 2 runs (10 atoms, 84 k-points, 480-point k-mesh for the density of states): 39 to 53 s each on 16 vCPUs (AMD EPYC).", "Of these, the runs added for the analysis of the shells (methods run: r²SCAN+rVV10) used 14 vCPU-minutes.", "Of these, the runs added for the analysis of the band edges (methods run: r²SCAN+rVV10) used 10 vCPU-minutes.", "A calculation may also rest on runs that weren't added for it."]}}